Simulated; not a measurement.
{"formula": "RbZnPuSe3", "space_group": "Cmcm", "property": "magnetic ground state among collinear orders", "method": {"name": "r²SCAN+rVV10", "program": "dft", "known_error": "On compounds of Ce, Yb and the actinides in our tests, it told rightly whether a magnet has a net moment or is an antiferromagnet in 29 of 41, and gave moments to 30 of 43 that have no magnetic order."}, "notes": ["The moments are spins alone, and a site's is that within a sphere whose radius is about 0.4 of its atom's shortest bond.", "A label such as Se2 counts that element's sites, in the structure's order.", "The values with spin–orbit coupling rest on a further run, with no atom moved and the spins started along c. All the others leave it out. A small change in an actinide's spin doesn't show that the coupling matters little.", "A partly filled 5f shell has several states in r²SCAN, and a calculation can end in one that is up to 0.1 eV per atom above the lowest, with another gap and another ranking of the magnetic orders.", "The moments on plutonium are the spins alone, without the orbital moment, which opposes the spin and is usually as large or larger. The real moments on plutonium, and their order, may be quite different, or they may vanish. With five 5f electrons plutonium's real moment is about 1 μB at most, and with six it is zero, so a larger spin here doesn't mean a larger real moment.", "r²SCAN puts the filled 5f levels of plutonium too high and the empty ones too low, so the real gap may be much wider than r²SCAN's."], "caution": "Some of these results are doubtful; see the notes after them.", "values": {"magnetic_order": "ferromagnetic", "kind_of_order_is_decided_in_this_method": false, "net_moment_μB_per_formula_unit": 5.0, "magnetisation_T": 0.33, "site_moments_μB": {"Pu": 4.83, "Se2": -0.05}, "with_spin_orbit": {"sizes_of_spin_moments_μB": {"Pu": 4.66}, "net_spin_moment_μB_per_formula_unit": 4.86}, "without_it_on_the_same_k_points": {"sizes_of_spin_moments_μB": {"Pu": 4.83}, "net_spin_moment_μB_per_formula_unit": 5.0}}, "structure": {"cell": {"a": 4.194, "b": 14.888, "c": 11.182}, "sites": [["Rb", "4c", 0, 0.2571, 0.25], ["Zn", "4c", 0, 0.5402, 0.25], ["Pu", "4a", 0, 0, 0], ["Se", "4c", 0, 0.9402, 0.25], ["Se", "8f", 0, 0.3733, 0.5665]], "relaxed_in": "r²SCAN+rVV10", "starting_structure": "a calculated one from the Alexandria database"}, "ground_state": {"method": "r²SCAN+rVV10", "program": "dft", "energy_above_hull_meV_per_atom": 0}, "notes_on_the_results": {"notes": ["By their coarse meshes of k-points, the list's energies can be several meV off.", "The magnetic order is undecided, since the lowest states are too close to rank with confidence. One of them has opposed spins and no net moment, and the values are for another. The pairs that Se bridges at over 140° are Pu–Se–Pu at 5.59 Å (145°).", "This is the lowest state found from ten collinear starts. The list's distances and energies, per Pu, are from rougher runs with fewer k-points, on the structure relaxed from parallel spins. With the full k-points, and relaxed only where that promised a gain, the best other state lies within 0.1 meV per Pu of it. In the rougher runs, an opposed order at +1.3 meV per Pu has a gap in r²SCAN+rVV10 that is 0.24 eV wider than parallel spins'. The list leaves out further states, from +5.9 up."]}}